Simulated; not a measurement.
{"formula": "NaLiPdO2", "space_group": "Imm2", "property": "effective masses", "method": {"name": "r²SCAN without spin–orbit coupling or phonons, as the bare bands' conductivity masses, averaged over each edge's carriers at 300 K", "program": "The DFT code and BoltzTraP2 26.3.1", "known_error": "We have no test on the edges of a gap that may lie between d levels, whose masses depend strongly on the functional."}, "notes": ["A carrier's mass is the harmonic mean over directions.", "The distance to the next band is the least at one k-point, among the states within 0.1 eV of the edge.", "Coordinates of k are in the reciprocal axes of the conventional cell.", "The remaining notes are on the crystal's structure and ground state.", "In our tests on compounds of Rh, Ir, Pd, Pt or Au with oxygen or a halogen, the gap in r²SCAN was typically 30 to 50% narrower than HSE06's, which may itself be too wide."], "caution": "Some of these results are doubtful; see the notes after them.", "structure": {"cell": {"a": 3.021, "b": 4.361, "c": 9.254}, "sites": [["Na", "2a", 0, 0, 0], ["Li", "2a", 0, 0, 0.3777], ["Pd", "2a", 0, 0, 0.6719], ["O", "2b", 0, 0.5, 0.0203], ["O", "2b", 0, 0.5, 0.3169]], "relaxed_in": "r²SCAN", "starting_structure": "a calculated one from the Open Quantum Materials Database"}, "values": {"electron_mass_mₑ": 1.2, "electron_masses_by_direction_mₑ": {"along a": 0.67, "along c": 1.2, "along b": 4.0}, "electron_density_of_states_mass_mₑ": 2.3, "effective_density_of_conduction_states_at_300_K_per_cm3": 8.6e+19, "conduction_bottom_at": "near k = (0.28, 0, 1)", "distance_to_the_next_conduction_band_eV": 2.82, "hole_mass_mₑ": 2.3, "hole_masses_by_direction_mₑ": {"along a": 1.3, "along c": 2.4, "along b": 7.0}, "hole_density_of_states_mass_mₑ": 2.7, "effective_density_of_valence_states_at_300_K_per_cm3": 1.1e+20, "valence_top_at": "zone-boundary point k = (0, 0, 1)", "distance_to_the_next_valence_band_eV": 1.23}, "ground_state": {"method": "r²SCAN", "program": "dft", "energy_above_hull_meV_per_atom": 57, "magnetic_order": "none"}, "notes_on_the_results": {"notes": ["The gap of these bands, 1.59 eV, is well under HSE06's with spin–orbit coupling, 3.14, so their edges may be other states than the real ones, or have other shapes."]}, "run_times": {"this_property": ["r²SCAN single point with band energies, 6 runs (5 atoms, 144 k-points): from 10 s (bands at 1 k-point) to 30 s (bands at 320 k-points) on 4 vCPUs (Intel Xeon), summing to 1.7 min.", "BoltzTraP2, band interpolation and Boltzmann transport (5 atoms, 2 bands, 663 irreducible k-points): 22 s on 4 vCPUs (Intel Xeon).", "Together these used 8.4 vCPU-minutes."]}}